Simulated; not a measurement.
{"property": "capture of carriers at a defect's level", "host": "wurtzite AlN", "formula": "AlN", "space_group": "P6_3mc", "defect": "Tc on a site of Al", "symbol": "Tc_Al", "level": "(0/-1)", "method": "Every value is calculated by DFT, and not measured, in our plane-wave PAW DFT code. Each is under its method's name: the screened hybrid HSE06; DD-r²SCAN, which is r²SCAN with a share of 1/ε∞ = 0.236 of unscreened exact exchange; the middle-range hybrid HISS; or plain r²SCAN, whose gap is too narrow. The cell has 160 sites, on r²SCAN's lattice, with one mean-value k-point and smooth cutoffs centred on 480 eV (HSE06 and HISS) and 510 eV (DD-r²SCAN and r²SCAN). Each charge's start came from a search of many sites, shapes and spins in r²SCAN and HSE06. HSE06 relaxed those starts. To find two states that a downhill path joins, one charge's structure is then given the other charge and relaxed. Each method relaxed both states at those spins, and followed each along the line through the minima, with closed shells kept unpolarised. Lower electronic states were searched for at both minima's structures, and not at the other points. The points take a looser SCF tolerance than the default, which moved a test's energy by under 0.2 meV. Where the carrier leaves its orbital on the defect, the difference of the two curves is extended as a straight line. Levels have Kumagai and Oba's correction (Phys. Rev. B 89, 195205), and count from that method's own band edges. The ions beyond the cell are added, as a second vibration that a point charge displaces, to the relaxation energies, Huang–Rhys factors, light, barriers and cross-sections. Cross-sections follow Alkauskas, Yan and Van de Walle (Phys. Rev. B 90, 075202), on each method's anharmonic curves. All take HSE06's electron–phonon coupling with the bands within 26 meV of the edge, uncorrected for the cell's charge, and a point charge's Sommerfeld factor at HSE06's harmonic mean mass. That analysis is by our own code. There is no spin–orbit coupling, dispersion term, vibrational entropy or narrowing of the gap by vibrations.", "lab_check": {"result": "This kind missed most of the marks that were set before it was compared with measurements. Only its levels passed. The figures are HSE06's, mostly for Si, Ge and GaN, and no gate oxide or silicon nitride was checked.", "levels": "Passed in HSE06 and DD-r²SCAN, and missed in the other two. 55 of 57 were found, and missed by 0.13 eV on average (10% of the gap), and by up to 0.67. DD-r²SCAN's missed by 0.13, HISS's by 0.18 and r²SCAN's by 0.28. Differences within a host missed by 0.14 eV, which is 90% of their mean size, though those over 0.2 eV had the right sign in 93% of pairs. The only three in oxides (Ga₂O₃ and ZnO) were all about 0.4 eV too shallow (34 to 71% of their depth). HSE06's gaps of GaN and AlN are 8% too narrow, and the other hybrids' 5 to 16% too wide. Oxides' gaps may be further off.", "relaxation_energies": "Missed. 20 were too large by 0.17 eV on average (53% of the measured mean), as an offset and not a factor, and the other hybrids' were larger still. In GaN about 0.07 eV of that comes from how the measured ones are defined. Changes within a host were good to 28%, and those over 0.1 eV had the right sign in 96% of pairs. Ten phonon energies were 37% too low, largely as they leave out the ions beyond the cell.", "light": "Missed. All 16 energies were too low, by 0.45 eV on average (17%; DD-r²SCAN's missed by 12% and HISS's by 11%) and by up to 1.3 in ZnO, though changes over 0.2 eV within a host all had the right sign. Ten widths in GaN were within 11% on average, but their order was unreliable.", "cross_sections": "Missed badly. 30 of 44 got a value. The 16 that release under three times their relaxation energy were off by a median factor of 10, and by up to 10⁵. The other 14 were off by a median factor of about 6,000, and by up to 10¹⁰ or more, nearly all too low, as were all 7 at attractive centres.", "barriers": "Missed. The cross-sections' own had a value for only 11, which missed by 0.02 eV on average, or as much as their size. Of the 16 classical barriers on the curves, 8 were under 0.1 eV, and the rest were 0.12 to 2.3 eV. So a high barrier or a small cross-section here doesn't show that the real capture is slow."}, "known_error": "A random sample, of 69 levels of 25 defects, was repeated in HSE06 in a cell about twice as large, at one k-point. In gaps over 2 eV the levels moved by 0.3% of the gap on average, the relaxation energies by 1.5% of their mean and the barriers by 5% of theirs. In narrower gaps those were 1.3%, 7% and 27%, the last mostly in a few cases. Cross-sections typically moved under twofold, but at worst by over 10⁵ (in Ge). By the later, fuller set of those repeats, about one in nine distances between the minima, and one in seven Huang–Rhys factors, moved by 10% or more. Searching 26 crossings in all coordinates changed their barriers by about 20% of their mean, and lowered 5 by over 0.1 eV. In a small cell, VASP's HSE06 repeated 172 sums of the two relaxation energies to 0.3% of their mean in the wider gaps, and to 0.5% in the narrower. In one more it ended in another electronic state, and was 55% higher. A barrier that rests on an extended curve is rough. Searching 47 defects again, with three times the random moves, found a state that was over 0.1 eV lower at 5 of their 154 stable charges (3%), all in oxides.", "definitions": "Q is the mass-weighted distance along the straight line from the higher charge's minimum (x = 0) to the lower's (x = 1). A charge's relaxation energy is its energy at the other's structure above its own minimum. Its phonon energy is from the cell's curvature along Q about that minimum, and its Huang–Rhys factor counts the phonons in its relaxation. A barrier on the curves is the least classical energy at which the two states meet, with the carrier at its band's edge. Tunnelling or a crossing off the line can make a real activation energy far lower, and a repulsive centre's field adds to it. Marcus's is (released − λ)²/4λ, for the mean relaxation energy λ, where the two are within twofold. A capture is inverted if it releases more than the final charge's relaxation energy. Light's energies are vertical ones, between the level and that band's edge. They're given where they lie in the gap and both charges keep the carrier on the defect, and don't show that it glows. A width is at half height, for a Gaussian. It takes one vibration along the line for all those in the cell, and so is narrower than they would give wherever soft and stiff ones both take part. A cross-section is for direct capture by many phonons alone, into one final structure, and is the coefficient over √(3kT/m), with the density-of-states mass. It leaves out capture through excited or hydrogen-like states, other vibrations, Auger capture and light, so a real one can be far larger. The carrier is taken to be in its band, though many oxides trap holes by themselves. A host's atom between the sites, with an empty site beside it, has sometimes just swung aside by about 1 Å, with its bonds whole. A small v is a vacancy.", "notes_with_values_in_HSE06_unless_they_name_another_method": ["Some of these results are doubtful; see the notes after them."], "band_gap_eV": {"HSE06": 5.59, "DD-r²SCAN": 6.65, "HISS": 6.62, "r²SCAN": 4.91}, "level_above_valence_band_eV": {"HSE06": 3.54, "DD-r²SCAN": 3.93, "HISS": 3.87, "r²SCAN": 3.09}, "distance_between_the_minima_u½Å": {"HSE06": 2.04, "DD-r²SCAN": 1.99, "HISS": 1.98, "r²SCAN": 2.06}, "longest_move_of_an_atom_Å": {"HSE06": 0.26, "DD-r²SCAN": 0.27, "HISS": 0.27, "r²SCAN": 0.26}, "part_of_each_relaxation_energy_from_ions_beyond_the_cell_eV": 0.2, "states": [{"charge": 0, "net_spin_μB": 4, "structure_in_HSE06": "One Tc lies on a 4-fold site of Al, with 4 N at 2.01 to 2.08 Å.", "relaxation_energy_eV": {"HSE06": 0.88, "DD-r²SCAN": 0.93, "HISS": 0.97, "r²SCAN": 0.83}, "phonon_energy_meV": {"HSE06": 38, "DD-r²SCAN": 40, "HISS": 42, "r²SCAN": 36}, "Huang_Rhys_factor": {"HSE06": 20.0, "DD-r²SCAN": 20.0, "HISS": 20.0, "r²SCAN": 19.0}}, {"charge": -1, "net_spin_μB": 5, "structure_in_HSE06": "One Tc lies on a 4-fold site of Al, with 4 N at 2.14 to 2.15 Å.", "relaxation_energy_eV": {"HSE06": 0.91, "DD-r²SCAN": 0.96, "HISS": 1.01, "r²SCAN": 0.86}, "phonon_energy_meV": {"HSE06": 37, "DD-r²SCAN": 39, "HISS": 40, "r²SCAN": 36}, "Huang_Rhys_factor": {"HSE06": 21.0, "DD-r²SCAN": 21.0, "HISS": 22.0, "r²SCAN": 20.0}}], "electron_capture": {"reaction": "Tc_Al(0) + e⁻ → Tc_Al(-1)", "centre": "neutral", "energy_released_eV": {"HSE06": 2.06, "DD-r²SCAN": 2.72, "HISS": 2.75, "r²SCAN": 1.82}, "Marcus's_barrier_eV": {"HSE06": 0.38, "DD-r²SCAN": 0.84, "HISS": 0.79, "r²SCAN": 0.28}, "emitted_light_eV": {"HSE06": 1.15, "DD-r²SCAN": 1.76, "HISS": 1.74, "r²SCAN": 0.96}, "its_width_at_0_K_eV": {"HSE06": 0.53, "DD-r²SCAN": 0.55, "HISS": 0.56, "r²SCAN": 0.51}, "absorbed_light_that_frees_the_carrier_eV": {"HSE06": 2.94, "DD-r²SCAN": 3.65, "HISS": 3.72, "r²SCAN": 2.64}, "direct_multiphonon_cross_section_at_300_K_cm²": {"HSE06": 7.2e-19, "DD-r²SCAN": 3.7e-22, "HISS": 7.5e-22, "r²SCAN": 4.5e-18}, "its_range_among_the_hybrids_in_decades": 3.3, "in_HSE06": {"coupling_eV_per_u½Å": 0.014, "coupling_taken_at": "Tc_Al(-1)", "Sommerfeld_factor_at_300_K": 1.0, "coefficient_at_300_K_cm³_per_s": 1.5e-11, "cross_section_cm²": {"150 K": 3.4e-19, "450 K": 1.9e-18}, "its_activation_energy_near_300_K_eV": 0.05}}, "hole_capture": {"reaction": "Tc_Al(-1) + h⁺ → Tc_Al(0)", "centre": "attractive", "energy_released_eV": {"HSE06": 3.54, "DD-r²SCAN": 3.93, "HISS": 3.87, "r²SCAN": 3.09}, "barrier_rests_on_an_extended_curve_in": "HSE06, DD-r²SCAN, HISS and r²SCAN", "barrier_on_the_curves_eV": {"DD-r²SCAN": "over 2.5"}, "Marcus's_barrier_eV": {"HSE06": 1.94, "DD-r²SCAN": 2.35, "HISS": 2.11, "r²SCAN": 1.5}, "emitted_light_eV": {"HSE06": 2.65, "DD-r²SCAN": 3.0, "HISS": 2.9, "r²SCAN": 2.26}, "its_width_at_0_K_eV": {"HSE06": 0.51, "DD-r²SCAN": 0.52, "HISS": 0.54, "r²SCAN": 0.49}, "absorbed_light_that_frees_the_carrier_eV": {"HSE06": 4.45, "DD-r²SCAN": 4.89, "HISS": 4.87, "r²SCAN": 3.95}, "doubts_on_the_cross_section": "In HSE06 the capture releases over three times its relaxation energy, where one vibration gives far too little, and other routes usually take over. An attractive centre often captures much faster through its hydrogen-like states.", "direct_multiphonon_cross_section_at_300_K_cm²": {"HSE06": "under 1e-24", "DD-r²SCAN": "under 1e-24", "HISS": "under 1e-24", "r²SCAN": 1.4e-24}, "in_HSE06": {"coupling_eV_per_u½Å": 0.039, "coupling_taken_at": "Tc_Al(0)", "Sommerfeld_factor_at_300_K": 16.0}}, "agreement_between_methods": {"the_level_lies": {"in the gap's upper half": "HSE06, DD-r²SCAN, HISS and r²SCAN"}, "the_lower_barrier_on_the_curves_is": {"the electron's": "HSE06, DD-r²SCAN, HISS and r²SCAN"}, "the_electron's_capture_is": {"inverted": "HSE06, DD-r²SCAN, HISS and r²SCAN"}, "the_hole's_capture_is": {"inverted": "HSE06, DD-r²SCAN, HISS and r²SCAN"}, "range_of_λ_among_the_hybrids_as_percent_of_its_mean": 10}, "atoms_in_HSE06": {"orbital_that_takes_the_carrier": "By Löwdin's projections at x = 0.5 and one k-point, which can make like atoms differ, it has 53% on Tc1 (mostly d) and 16% on N1 (mostly p), and 1% on the half of the atoms that is furthest from the defect.", "bonds_and_near_distances_that_change_most_Å_from_0_to_-1": ["N1–Tc1 2.010 → 2.142", "N2–Tc1 2.077 → 2.146", "N3–Tc1 2.079 → 2.146", "N4–Tc1 2.080 → 2.145", "Al2–N5 1.956 → 1.892", "N1–Al1 1.903 → 1.845"], "columns": "atom | place at x = 0, in Å from the defect's middle | move to x = 1, in Å | moments at x = 0 and 1, in μB | Bader charges likewise", "nearest_atoms": ["Tc1 | 0.00 0.00 0.00 | 0.00 0.00 0.13 | 2.89 3.63 | 1.38 1.07", "N1 | 0.00 0.01 2.01 | 0.00 0.00 0.27 | 0.10 0.14 | -2.13 -2.32", "N2 | 0.00 -2.00 -0.56 | 0.00 -0.01 -0.05 | 0.16 0.15 | -2.24 -2.31", "N3 | -1.73 1.01 -0.56 | -0.01 0.00 -0.05 | 0.16 0.16 | -2.24 -2.31", "N4 | 1.73 1.01 -0.56 | 0.01 0.01 -0.05 | 0.16 0.16 | -2.25 -2.31", "N5 | 0.00 0.01 -2.91 | 0.00 0.00 -0.11 | 0.00 0.03 | -2.46 -2.48", "Al1 | -1.57 0.92 2.56 | 0.01 0.00 0.05 | 0.03 0.04 | 2.48 2.48", "Al2 | 0.00 0.01 -4.87 | 0.00 0.00 -0.05 | 0.00 0.01 | 2.48 2.48"]}, "curves_in_HSE06": {"columns": "x | Q in u½Å | the cell's energy in eV above its own minimum, of Tc_Al(0) | of Tc_Al(-1). Brackets mark a point that the curve leaves out, as one charge's electrons are changing their state there or before it, and a dash one that wasn't obtained.", "points": ["-1.82 | -3.72 | 2.613 | (5.343)", "-1.35 | -2.76 | 1.409 | 3.905", "-0.90 | -1.84 | 0.608 | 2.587", "-0.45 | -0.91 | 0.146 | 1.499", "0.00 | 0.00 | 0.000 | 0.712", "0.25 | 0.51 | 0.044 | 0.397", "0.50 | 1.02 | 0.175 | 0.175", "0.75 | 1.53 | 0.389 | 0.043", "1.00 | 2.04 | 0.681 | 0.000", "1.45 | 2.95 | 1.392 | 0.135", "1.95 | 3.97 | (2.295) | 0.591", "2.47 | 5.05 | – | 1.392", "3.03 | 6.19 | – | 2.602"]}, "host_crystal": {"primitive_cell_Å": ["3.1071 0.0000 0.0000", "-1.5536 2.6908 0.0000", "0.0000 0.0000 4.9789"], "supercell_matrix": [[-4, 0, 0], [1, -2, 2], [2, 5, 0]], "nearest_image_Å": 12.4, "means_over_directions_in_r²SCAN": {"optical_permittivity": 4.24, "static_permittivity": 8.23, "mean_longitudinal_optical_phonon_meV": 113}, "masses_of_one_band_and_valley_in_HSE06": {"electron": {"density_of_states": 0.3, "harmonic_mean": 0.3}, "hole": {"density_of_states": 1.6, "harmonic_mean": 0.64}}}, "notes_on_the_results": {"notes_with_values_in_HSE06_unless_they_name_another_method": ["This Tc_Al(0) lies 0.28 eV above the lowest that was found at that charge, which has a net spin of 0 μB against this one's 4. The level between the two charges' lowest states is at 3.82 eV from the valence band's edge.", "One carrier changes the net spin by only 1 μB, so no single capture joins the two charges' lowest states."]}, "run_times": ["HSE06 relaxation and search for lower electronic states in our DFT code, 4 runs (160 atoms): 24 to 54 s each on one H100.", "HSE06 in our DFT code: both charges' relaxations, the points of both curves, and the searches for lower electronic states (160 atoms): 154 s on one H100.", "HSE06 relaxation of the perfect supercell, and band edges in the primitive cell, in our DFT code (160 atoms): 16 s on one H200.", "HSE06 electron–phonon couplings with the band edges in our DFT code (160 atoms): 104 s on one H100.", "DD-r²SCAN in our DFT code: both charges' relaxations, the points of both curves, and the searches for lower electronic states (160 atoms): 188 s on one H100.", "DD-r²SCAN relaxation of the perfect supercell, and band edges in the primitive cell, in our DFT code (160 atoms): 17 s on one H200.", "HISS in our DFT code: both charges' relaxations, the points of both curves, and the searches for lower electronic states (160 atoms): 308 s on one H100.", "HISS relaxation of the perfect supercell, and band edges in the primitive cell, in our DFT code (160 atoms): 34 s on one H200.", "r²SCAN in our DFT code: both charges' relaxations, the points of both curves, and the searches for lower electronic states (160 atoms): 401 s on 32 vCPUs (AMD EPYC).", "r²SCAN relaxation of the perfect supercell, and band edges in the primitive cell, in our DFT code (160 atoms): 12 s on one H200."]}